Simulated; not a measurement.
{"formula": "Li4PmTb3Te8", "space_group": "R-3m", "property": "effective masses", "method": {"name": "r²SCAN+rVV10 without spin–orbit coupling or phonons, as the bare bands' conductivity masses, averaged over each edge's carriers at 300 K", "program": "Our DFT code and BoltzTraP2 26.3.1", "known_error": "We have no test with 4f electrons in the core, and in our tests against HSE06 with spin–orbit coupling, r²SCAN's mean masses were 8% off for the electrons of 12 semiconductors and 13% off for the holes of nine, which were mostly too light."}, "notes": ["A carrier's mass is the harmonic mean over directions.", "The distance to the next band is the least at one k-point, among the states within 0.1 eV of the edge.", "Spin–orbit coupling on its heavy atoms can change the masses markedly.", "Real 4f levels, which are left out, can lie within the gap, and then take the place of a band edge.", "The calculated cell is nearly 4 copies of a smaller one. That folds the bands, so the next band can be the same one, brought from another wavevector.", "The remaining notes are on the crystal's structure and ground state.", "Pm and Tb are calculated as trivalent, with their 4f electrons held in the core, so those moments and levels are left out. Their PAW files are pslibrary's, regenerated with an added f projector that was set by agreement with VASP.", "Without spin–orbit coupling, a narrow gap in r²SCAN+rVV10 of a compound of Sb, Te, Hg or Tl can be too wide as well as too narrow.", "With spin–orbit coupling a gap in r²SCAN+rVV10 is usually too narrow, so it needn't be nearer the real one than the gap without.", "The ground state's values with spin–orbit coupling are our DFT code's without it, plus the changes that VASP finds in r²SCAN, since our DFT code can't add it with our PAW files that hold 4f electrons in the core."], "caution": "The crystal's structure or ground state is in some doubt; see the notes after the results.", "values": {"electron_mass_mₑ": 0.41, "electron_masses_by_direction_mₑ": {"in the ab plane": 0.38, "along c": 0.5}, "electron_density_of_states_mass_mₑ": 0.94, "effective_density_of_conduction_states_at_300_K_per_cm3": 2.3e+19, "distance_to_the_next_conduction_band_eV": 0.0, "hole_mass_mₑ": 0.55, "hole_masses_by_direction_mₑ": {"in the ab plane": 1.3, "along c": 0.26}, "hole_density_of_states_mass_mₑ": 1.3, "effective_density_of_valence_states_at_300_K_per_cm3": 3.8e+19, "distance_to_the_next_valence_band_eV": 0.0}, "structure": {"cell": {"a": 8.703, "c": 21.09}, "sites": [["Li", "3a", 0, 0, 0], ["Li", "9e", 0.5, 0, 0], ["Pm", "3b", 0, 0, 0.5], ["Tb", "9d", 0.5, 0, 0.5], ["Te", "6c", 0, 0, 0.2516], ["Te", "18h", 0.1644, 0.8356, 0.0808]], "relaxed_in": "r²SCAN+rVV10", "starting_structure": "a calculated one from the Alexandria database"}, "ground_state": {"method": "r²SCAN+rVV10", "program": "our DFT code", "energy_above_hull_meV_per_atom": 0, "magnetic_order_without_4f_moments": "none"}, "notes_on_the_results": {"notes": ["Two bands meet at the conduction bottom, to within 5 meV.", "The remaining notes are on the crystal's structure and ground state.", "The ground state's band edges weren't searched for again with spin–orbit coupling, so its gap with that may be too wide."]}, "run_times": {"this_property": ["Our DFT code, r²SCAN+rVV10 single point with band energies, 6 runs (16 atoms, 3×3×3 k-mesh): from 8 s (bands at 19 k-points) to 62 s (bands at 320 k-points) on 16 vCPUs (Intel Xeon), summing to 3.2 min.", "BoltzTraP2, band interpolation and Boltzmann transport (16 atoms, 6 bands, 605 irreducible k-points): 12 s on 4 vCPUs (AMD EPYC).", "Together these used 53 vCPU-minutes."]}}